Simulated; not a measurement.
{"property": "XPS core-level shifts at a defect", "host": "β-Ga₂O₃", "formula": "Ga2O3", "space_group": "C2/m", "defect": "a vacancy of Ga", "symbol": "v_Ga(-3)", "charge": -3, "series": ["Core-level shifts of the host's atoms around native defects in β-Ga₂O₃"], "method": "Every value is calculated by DFT, and not measured, in the plane-wave PAW program VASP 6.6.1. The cell has 170 sites, on a lattice from r²SCAN in our DFT code, with one mean-value k-point, a cutoff of 410 eV, a finer grid for the density than usual and the PAW files Ga_d_GW and O. The start is the lowest state of this charge in an earlier search of many sites, shapes and spins, in r²SCAN and HSE06. Its relaxation is in the meta-GGA r²SCAN, as a closed shell. That state's bonds, charges and core levels are used to choose at most three atoms, within 5.5 Å of the defect. On that structure, r²SCAN, the screened hybrid HSE06 and the GGA PBEsol give each one's binding energy as the difference of two total energies (ΔSCF), without and with a whole core hole. Its electron leaves the cell, the valence electrons relax, and the atoms and the other core electrons are held. The hole has no spin, and there is no spin–orbit coupling. Such an energy holds a constant of the PAW file, so only its shift is given, from a reference in the same supercell. Our own code aligns each cell with the perfect one by its far atoms' core levels, and takes out the potential of a charged defect's images, as Kumagai and Oba's point charges (Phys. Rev. B 89, 195205) in the crystal's calculated static permittivity. Bader charges are from critic2, with the smooth valence density summed in the whole density's basins, so they can differ from all-electron ones. The warm-ups start from neutral atoms' density, which in a charged cell draws a harmless warning from VASP's mixer (BRMIX).", "definitions": "A positive shift is to a higher binding energy. It's that between two peaks of one sample, with one Fermi level, in the limit of few defects. A defect that moves the Fermi level also moves all the peaks together, which isn't counted. A charged defect's own potential is counted, with no screening by free carriers or by a nearby defect of the other sign. The initial-state part is from the Kohn–Sham core level in the ground state, and the screening part is the rest, which is negative where the electrons screen the hole better than at the reference. The final state is the one that an SCF with a closed shell reached, and there are no satellites, widths or intensities. Few atoms lie beside a dilute defect, so a shift doesn't show that its peak could be seen. A small v is a vacancy.", "lab_check": "This method missed its lab check, whose mark was a mean miss of 25%. On 36 shifts of a host's atom with one or two known bonds changed, r²SCAN's mean miss was 0.63 eV, or 56% of the measured shifts' mean size (59% in HSE06 and 52% in PBEsol). Of the 34 that were measured at 0.3 eV or more, it gave 33 the right sign and 1 almost no shift, but it gave the smaller shift of Si–H in silicon the wrong sign. All are lines of O, C, Si, Ge or As, so no metal's line was checked, and none was measured at a lone defect in a bulk crystal. They are of the same bond at a surface, at an interface or in a film, where its strain, screening and charge differ. Our shift was too large in 13 of the 14 where our defect was charged (mostly O–H), and too small in 15 of the 22 where it was neutral. On 6 shifts between two forms of a guest, mostly in heavily doped or implanted samples, r²SCAN's mean miss was 2.55 eV (89%), with every sign right. Most of that miss is from two shifts in SiO₂ between forms of opposite charge, which it made about 2.5 times too large.", "known_error": "In our tests in r²SCAN, a cell about twice as large moved 35 shifts at 16 charged defects by a mean 0.02 eV (1.5% of their mean size) and at most 0.08, and 12 shifts at 6 neutral ones by a mean 0.04 eV (6%) and at most 0.15, at a deep defect in silicon. A cutoff of 600 eV with harder PAW files for the light elements moved 20 shifts by a mean 0.01 eV (0.7%). Like atoms' core levels in the perfect cells differ by up to 0.04 eV, and mostly by under 0.01, so a shift of under 0.1 eV means little. Searching 61 defects again, with three times the random moves, found a lower state at 7 of their 183 stable charges (4%).", "lines": [{"line": "Ga 2p", "atom": "Ga1", "which": "part of the defect itself, on no site of Ga's own or sharing one", "neighbours_in_r²SCAN": "6 O at 1.94 to 2.01 Å", "Bader_charge_in_r²SCAN_e": 1.97, "against": "the mean line of Ga's sites in the perfect crystal", "shift_eV": {"r²SCAN": -1.85, "HSE06": -1.88, "PBEsol": -1.81}, "agreement_between_methods": "The three methods agree on the sign. They span 0.07 eV, or 4% of their mean size.", "parts_in_r²SCAN_eV": {"initial_state": -1.88, "screening": 0.03}, "alignment_and_images_included_in_r²SCAN_eV": -0.98, "reference_sites_in_r²SCAN": [{"share": 0.5, "neighbours": "4 O at 1.84 to 1.87 Å", "Bader_charge_e": 1.91, "shift_from_the_mean_eV": 0.04}, {"share": 0.5, "neighbours": "6 O at 1.94 to 2.08 Å", "Bader_charge_e": 2.0, "shift_from_the_mean_eV": -0.04}]}, {"line": "O 1s", "atom": "O9", "which": "the O whose bonds the defect changes most, or one of several such, which is on or near a site of its own, 2.0 Å from the nearest part of the defect", "neighbours_in_r²SCAN": "3 Ga at 1.89 to 1.94 Å", "Bader_charge_in_r²SCAN_e": -1.27, "against": "the line of O on the same kind of site in the perfect crystal", "shift_eV": {"r²SCAN": -2.16, "HSE06": -2.18, "PBEsol": -2.07}, "shift_from_the_mean_line_of_all_its_sites_eV": {"r²SCAN": -2.06, "HSE06": -2.08, "PBEsol": -1.96}, "agreement_between_methods": "The three methods agree on the sign. They span 0.11 eV, or 5% of their mean size.", "parts_in_r²SCAN_eV": {"initial_state": -2.25, "screening": 0.09}, "alignment_and_images_included_in_r²SCAN_eV": -0.92, "reference_sites_in_r²SCAN": [{"is_this_atom's": true, "share": 0.33, "neighbours": "4 Ga at 1.87 to 2.08 Å", "Bader_charge_e": -1.31, "shift_from_the_mean_eV": 0.1}, {"share": 0.33, "neighbours": "3 Ga at 1.84 to 1.94 Å", "Bader_charge_e": -1.3, "shift_from_the_mean_eV": 0.12}, {"share": 0.33, "neighbours": "3 Ga at 1.84 to 1.94 Å", "Bader_charge_e": -1.3, "shift_from_the_mean_eV": -0.22}]}], "structure_in_r²SCAN": {"shape": "One Ga lies between the sites, with 6 O at 1.94 to 2.01 Å. A 4-fold site of Ga is empty, 1.81 Å from the Ga. A 4-fold site of Ga is empty, 1.81 Å from the Ga. The two empty sites are 3.62 Å apart. The empty site of Ga is of kind 1 of 2, which has 4 O at 1.84 to 1.87 Å in the perfect crystal. The empty site of Ga is of kind 1 of 2, which has 4 O at 1.84 to 1.87 Å in the perfect crystal.", "largest_force_eV_per_Å": 0.03, "triplet_above_the_closed_shell_at_this_structure_and_k_point_eV": 3.34, "nearest_and_most_shifted_atoms": {"columns": "atom, x, y and z (Å from the defect's middle), Bader charge (e), and initial-state shift (eV; Ga 2p and O 1s) from its own site in the perfect crystal, or for one of the defect's own atoms from its reference", "rows": ["Ga1 0.000 0.000 0.000 +1.97 -1.88", "O2 0.292 1.446 -1.368 -1.29 -1.76", "O3 -0.291 -1.446 1.369 -1.29 -1.76", "O4 -0.289 1.453 1.362 -1.29 -1.76", "O5 0.288 -1.452 -1.364 -1.29 -1.76", "O6 1.820 -0.005 0.677 -1.29 -1.78", "O7 -1.820 0.004 -0.677 -1.29 -1.78", "O8 -2.809 -0.006 2.570 -1.27 -2.25", "O9 2.810 0.006 -2.570 -1.27 -2.25", "Ga10 1.553 1.515 1.807 +1.96 -1.15", "Ga11 -1.554 -1.516 -1.808 +1.96 -1.15", "Ga12 -1.549 1.519 -1.812 +1.96 -1.15", "Ga13 1.548 -1.521 1.813 +1.96 -1.15", "Ga14 -1.383 -2.866 1.133 +1.90 -1.02", "Ga15 1.384 2.867 -1.134 +1.90 -1.02", "Ga16 -1.382 2.874 1.128 +1.90 -1.00"]}, "primitive_cell_Å": ["0.0000 3.0398 0.0000", "-1.3888 0.0000 5.6410", "6.1283 -1.5199 0.0022"], "supercell_matrix": [[-2, -2, -1], [-4, 1, 0], [1, -1, -2]], "nearest_image_Å": 12.6}, "run_times": ["r²SCAN relaxation in VASP, with core levels and a triplet's single point (169 atoms): 1,410 s on 16 vCPUs (Intel Xeon).", "r²SCAN relaxation of the perfect cell in VASP, with core levels (170 atoms): 1,010 s on 16 vCPUs (AMD EPYC).", "r²SCAN single point in VASP, and its Bader charges in critic2, 2 runs (169 to 170 atoms): 527 to 614 s each on 16 vCPUs (AMD EPYC).", "r²SCAN single points without a core hole and with each, in VASP, from a semilocal warm-up, 3 runs (169 to 170 atoms): 1,488 to 2,180 s each on 16 vCPUs (AMD EPYC).", "HSE06 single point without a core hole, in VASP, from a semilocal warm-up, 2 runs (169 to 170 atoms): 2,265 to 2,408 s each on 16 vCPUs (AMD EPYC).", "HSE06 single point with a core hole, in VASP, from a semilocal warm-up, 7 runs (169 to 170 atoms): 2,048 to 3,174 s each on 16 vCPUs (AMD EPYC, Intel Xeon).", "PBEsol single points without a core hole and with each, in VASP, from a semilocal warm-up, 3 runs (169 to 170 atoms): 639 to 742 s each on 16 vCPUs (AMD EPYC, Intel Xeon).", "PBEsol single point without a core hole, in VASP, from a semilocal warm-up (170 atoms): 371 s on 16 vCPUs (AMD EPYC)."]}